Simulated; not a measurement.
{"title": "A matched pair for the selective deposition of Mn: Mn(EtCp)₂, with SiMe₃(NMe₂) as the inhibitor, on Ru(0001) and on SiO₂", "precursor": "Mn(EtCp)₂ [bis(ethylcyclopentadienyl)manganese]", "inhibitor": "SiMe₃(NMe₂) [(dimethylamino)trimethylsilane]", "co-reactant": "H₂ [hydrogen]", "series": ["Selective deposition: each precursor, after SiMe₃(NMe₂) [(dimethylamino)trimethylsilane], on two surfaces. The first is bare Ru(0001), and the second is amorphous SiO₂ with 4.1 OH per nm²"], "method": "Plane-wave PAW DFT, on periodic slabs. Learned potentials quenched any glass and proposed the poses and paths, and r²SCAN+rVV10 refined the lowest, so it gives the structures, bond lengths and charges. The other functionals' energies are single points on those structures, with hybrids only where the slab has a gap. A lower pose or path may exist, and only a few sorts of first reaction were searched. On a layer those were up to three sorts at what is left of the surface, and one attack on the inhibitor.", "known_errors": "Such calculations failed our test of whether they predict a measured selectivity. A kinetic rule, which we fixed beforehand, turned their energies into a call of growth on one surface, on the other, or with no selectivity. It was right for 22 of 50 published cases (44%), where always saying “no selectivity” is right for 25. Of the 25 selective cases it got 6 and had 3 backwards, and it called 9 of the other 25 selective. Where all the functionals agreed it was right for 19 of 38. On 24 further cases it got 11, as does that same guess. This tests the slabs, the energies and that rule together, and says nothing of any one energy's accuracy. The simpler comparisons of rates that are given here weren't tested themselves, and neither they nor the methods' agreement should be read as a forecast of whether or where a film grows. Each surface is one small, ideal patch, which is taken to stay as it is. A rate is that of the most reactive site that was found, however scarce, so a face with few such sites can seem as reactive as one with many. Steps, grain boundaries, dirt, later reactions, the precursor's decomposition in the gas and the growth of nuclei are left out, so a ratio of first steps' rates isn't a film's selectivity. This method's transition states missed our check against measurements: r²SCAN+rVV10 put 18 of 19, mostly of small molecules on silicon and metals, lower against the gas than experiments do, and was off by 0.38 eV on average (76% of their mean size, or 3.7 decades in a rate at 250 °C), and rev-vdW-DF2 by 0.30 eV (59%). A second check judged r²SCAN+rVV10's mean errors by pass marks that we fixed beforehand. Its measurements are mostly of small molecules, and its desorptions mostly of weakly bound ones, near 200 K. The 55 free-energy barriers to desorption from metals were 22% off, mostly too high, which passes, but is no better than guessing one value for all (rev-vdW-DF2 was 30% off, mostly too low, and misses). Without Au and Ag r²SCAN+rVV10's error is 32%, which would miss. The 31 on bare oxides and graphite were 18% off, which passes (rev-vdW-DF2 was 29% off, and misses). The 20 prefactors of desorption were 1.5 decades off, mostly too high, which only just passes, but is no better than guessing one value for all. The 16 free-energy barriers to a first reaction on metals were 26% off, mostly too low, which misses (rev-vdW-DF2 was 26% off, mostly too low, and misses). The 14 free-energy barriers to a layer's decomposition on metals were 51% off, mostly too high, which misses, and is no better than guessing one value for all (rev-vdW-DF2 was 50% off, and misses). The worst was four times too high, in a perfect layer that left its fragments no free site, and 3 more layers gave no value. The 10 chances that a precursor reacts at a collision were 4.2 decades off, too high in 8, which misses, and is no better than guessing one value for all (rev-vdW-DF2 was 4.0 decades off, too high in 8, and misses). About half of those references are our estimates from the dose that saturates a face, whereas the calculation is for its best site. The 12 chances that H₂ or CH₄ reacts at a collision with a metal were 1.6 decades off, too high in 12, which passes (rev-vdW-DF2 was 1.0 decades off, too high in 10, and passes). The 43 full layers' densities were 27% off, which misses. On metals the outcome was right for 42 of 43 molecules that react on heating, and 18 of 27 that leave whole, which misses. Another 5 of its slowest cases hadn't ended. No rate was checked for a precursor of Mo, Ru or Hf, on a native oxide, or for any precursor on a layer. The SiO₂ slab isn't in its lowest form. The values here count from the slab as it was prepared, unless they say otherwise.", "definitions": "Energies are electronic ones, in eV, with no zero-point term. A binding energy, a top and a reaction energy count from the surface and the molecule apart, and are negative where they lie lower. A reaction's top is its highest saddle, or what stands in for one, and its products may lie higher still. Its barrier is that top above the whole molecule's bound state, as it's given. No barrier was searched between that state and the gas or a path's start, so the desorption barrier is taken as the binding's size. A reaction's values are those of the site where its path was followed, and its product may lie lower at another. A table of the fastest reaction's rates takes each method's own fastest at each temperature. But on a layer each reaction's way in from the gas was followed too, and gives the top where it's the harder step. A layer's loss counts from the intact layer, with any co-reactant apart. It's that of one of the better-held molecules, so a weaker one may go sooner, and the last ones later. A method that has no value for it is given r²SCAN+rVV10's in the fates. Those and the uptakes are a freshly dosed layer's, before any co-reactant. A star marks what is bound to the surface, and ·H a molecule or ligand that has taken up a hydrogen.", "rates": {"about": "Rates are by transition-state theory, from each named method's energies on r²SCAN+rVV10's structures, with a value for each temperature. The spread is the range of the methods' logarithms. rev-vdW-DF2 and optB88-vdW are close kin, so their agreement shows little. Gases are ideal, with their translation, rigid rotation, symmetry number and spin. Calculated vibrations are r²SCAN+rVV10's harmonic ones, of the whole molecule and of the surface's light atoms that it engages. A small imaginary one counts as real, and any under 50 cm⁻¹ is raised to that. Estimated vibrations come from a rule of ours, which turns a gas's rigid motions into soft vibrations and is fitted to calculated ones, so their prefactors are only typical ones. On 919 calculated states, most of them outside that fit, it misses the free energy's thermal part by 12% on average (about 13-fold in a rate at 280 °C), and by far more with bulky ligands, so it's shifted to match a like calculated state where there is one. For a bulky precursor that is bonded or reacting on an insulator's layer, that shift instead comes from fits of ours to how tightly its structure is held, made on about 4,000 calculated states. With each face left out in turn, they miss those states' thermal part by 5% on average (about threefold in a rate at 250 °C). They're less sure in the most crowded states, and at a top that is no saddle. On a conductor's layer the same fits are used, and are less sure, since they were made on insulators. They're corrected there by half of their mean miss on the clean face, for that precursor or else for others. Every site is taken to cover 0.2 nm², to match the calculated one, to ignore its neighbours and to trap each molecule that strikes it while it's empty. Desorption follows from that by detailed balance. “At once” marks a constant over kT/h, about 10¹³ s⁻¹, where this theory fails and no spread is given. A reaction's rate is how fast an unreacted site is converted for good, if that were its only reaction. A product can fall back until its by-product leaves, or until a further step uses it up, which is assumed to take a second. Only the time that a site spends unreacted is counted, so a rate can exceed that step's. A layer's group that leaves as a molecule counts as lost only once it's in the gas. An H atom that splits off an arriving molecule on a metal is assumed not to return. The rate includes the wait for a molecule, so it can't exceed the collisions, and methods that all reach that limit may still differ on the barrier. Tunnelling, other conformers and a weakly bound molecule's free gliding are left out, so the spread isn't the whole error. These are single steps on an ideal face, and not rates of growth.", "celsius": [150, 250, 350], "pressures_Pa": {"precursor": 10, "inhibitor": 100, "co-reactant": 100}}, "surfaces": {"Ru(0001)": {"is": "bare Ru(0001)", "work_function_eV": {"r²SCAN+rVV10": 5.15}}, "SiO₂": {"is": "amorphous SiO₂ with 4.1 OH per nm²", "note": "This is one patch of 1.5 nm² of one glass, whose sites differ from each other and from other patches'. It has strained small rings, and hollows about 5 Å deep.", "slab's_band_edges_from_the_vacuum_eV": {"r²SCAN+rVV10": {"highest_filled": -8.15, "lowest_empty": -1.93}, "HSE06-D3(BJ)": {"highest_filled": -9.09, "lowest_empty": -1.75}}}}, "precursor_on_the_clean_surfaces": {"Ru(0001)": {"cell": "1.01 nm², 64 atoms before the gas, 3×3 k-points and 510 eV", "doubts": ["Some of these results are doubtful; see the notes after them."], "whole_molecule": {"shortest_distances_Å": {"its Mn to the face's Ru": 2.42, "its C to the face's Ru": 2.24}, "its_most_stretched_bond": "Mn–C, by 64%", "bader_charge_of_the_bound_molecule_e": -0.21, "binding_energy_eV": {"r²SCAN+rVV10": -4.54, "rev-vdW-DF2": -4.27, "optB88-vdW": -4.07, "spread": "0.47 eV (10%)"}, "vibrations": "calculated", "desorption": {"log10_prefactor_per_second_at_250_C": 21.7, "log10_rate_constant_per_second": {"r²SCAN+rVV10": [-33.2, -22.7, -15.6], "rev-vdW-DF2": [-30.0, -20.1, -13.4], "optB88-vdW": [-27.7, -18.2, -11.8], "spread": [5.5, 4.5, 3.8]}}}, "fastest_reaction_by_r²SCAN+rVV10_at_250_C": {"equation": "Mn(EtCp)₂ → C₁₄H₁₇Mn* + H*, by C–H scission", "doubts": ["Some of these results are doubtful; see the notes after them."], "sort": "scission of one of its C–H bonds", "lengths_at_its_top_Å": {"C–H, parting": 1.54}, "bader_charge_of_the_gas's_atoms_at_its_end_e": -0.81, "reaction_energy_eV": {"r²SCAN+rVV10": -5.26, "rev-vdW-DF2": -4.85, "optB88-vdW": -4.54, "spread": "0.72 eV (14%)"}, "vibrations": "calculated", "log10_prefactor_per_second_at_250_C": 13.1, "notes_on_the_results": {"doubts": ["In its product's settled form a further bond (Mn–C) is 162% longer than in the gas, and so has all but parted.", "On its path the molecule comes near its periodic image, so the values include that contact.", "Its reaction energy is that of a lower form of the product, to which no way was calculated."]}}, "other_reactions": [{"equation": "Mn(EtCp)₂ → Mn(EtCp)* + EtCp*", "doubts": ["Some of these results are doubtful; see the notes after them."], "r²SCAN+rVV10": {"reaction_energy_eV": -5.25}, "notes_on_the_results": {"doubts": ["Its top is a constrained structure, and no saddle.", "On its path the molecule comes near its periodic image, so the values include that contact."]}}], "notes_on_the_results": {"doubts": ["The bound molecule comes within 2.0 Å of its periodic image, so its energy includes that contact.", "The bound molecule has a bond far longer than in the gas (Mn–C, by 64%), so it's only loosely called whole. Its binding, and the barriers that count from it, are those of a molecule that has already opened or partly come apart."]}}}, "inhibitor_on_the_clean_surfaces": {"Ru(0001)": {"cell": "1.01 nm², 64 atoms before the gas, 3×3 k-points and 510 eV", "whole_molecule": {"shortest_distances_Å": {"its N to the face's Ru": 2.35}, "its_most_stretched_bond": "Si–N, by 5%", "bader_charge_of_the_bound_molecule_e": 0.03, "binding_energy_eV": {"r²SCAN+rVV10": -1.45, "rev-vdW-DF2": -1.1, "optB88-vdW": -1.15, "spread": "0.35 eV (24%)"}, "vibrations": "calculated", "desorption": {"log10_prefactor_per_second_at_250_C": 18.7, "log10_rate_constant_per_second": {"r²SCAN+rVV10": [1.7, 5.0, 7.2], "rev-vdW-DF2": [5.9, 8.4, 10.0], "optB88-vdW": [5.3, 7.9, 9.6], "spread": [4.2, 3.4, 2.8]}}}, "fastest_reaction_by_r²SCAN+rVV10_at_250_C": {"equation": "SiMe₃(NMe₂) → C₅H₁₄NSi* + H*, by C–H scission", "doubts": ["Some of these results are doubtful; see the notes after them."], "sort": "scission of one of its C–H bonds", "lengths_at_its_top_Å": {"C–H, parting": 1.45}, "bader_charge_of_the_gas's_atoms_at_its_end_e": -0.6, "barrier_eV": {"r²SCAN+rVV10": 0.3, "rev-vdW-DF2": 0.34, "optB88-vdW": 0.47, "spread": "0.17 eV (57%)"}, "reaction_energy_eV": {"r²SCAN+rVV10": -2.25, "rev-vdW-DF2": -1.81, "optB88-vdW": -1.68, "spread": "0.57 eV (25%)"}, "vibrations": "calculated", "log10_prefactor_per_second_at_250_C": 12.0, "notes_on_the_results": {"doubts": ["Its reaction energy is that of a lower form of the product, to which no way was calculated."]}}, "log10_rate_of_the_fastest_reaction_per_site_per_second": {"r²SCAN+rVV10": [5.4, 5.3, 5.3], "rev-vdW-DF2": [5.4, 5.3, 5.1], "optB88-vdW": [5.4, 5.2, 4.7], "spread": [0.0, 0.1, 0.6]}, "other_reactions": [{"equation": "SiMe₃(NMe₂) → SiMe₃* + NMe₂*", "doubts": ["Some of these results are doubtful; see the notes after them."], "r²SCAN+rVV10": {"reaction_energy_eV": -2.14}, "notes_on_the_results": {"doubts": ["No path was found.", "On its path the molecule comes near its periodic image, so the values include that contact.", "Its reaction energy is that of a lower form of the product, to which no way was calculated."]}}]}, "SiO₂": {"cell": "1.45 nm², 101 atoms before the gas, 1×1 k-points and 540 eV", "whole_molecule": {"shortest_distances_Å": {"its N to the face's H": 1.61}, "its_most_stretched_bond": "Si–N, by 3%", "bader_charge_of_the_bound_molecule_e": 0.12, "binding_energy_eV": {"r²SCAN+rVV10": -1.08, "rev-vdW-DF2": -1.06, "optB88-vdW": -1.3, "HSE06-D3(BJ)": -1.18, "ωB97M-V": -1.06, "spread": "0.24 eV (22%)"}, "vibrations": "calculated", "desorption": {"log10_prefactor_per_second_at_250_C": 18.4, "log10_rate_constant_per_second": {"r²SCAN+rVV10": [6.5, 8.8, 10.3], "rev-vdW-DF2": [6.8, 9.0, 10.5], "optB88-vdW": [4.0, 6.7, 8.6], "HSE06-D3(BJ)": [5.4, 7.9, 9.6], "ωB97M-V": [6.9, 9.1, 10.6], "spread": [2.4, 2.0]}}}, "fastest_reaction_by_r²SCAN+rVV10_at_250_C": {"equation": "O–H* + SiMe₃(NMe₂) → O–SiMe₃* + HNMe₂", "doubts": ["Some of these results are doubtful; see the notes after them."], "sort": "exchange of its NMe₂ with the face's O–H", "lengths_at_its_top_Å": {"O–H, parting": 2.16, "H–N, forming": 1.02, "Si–O, forming": 1.93}, "reaction_energy_with_the_by_product_in_the_gas_eV": {"r²SCAN+rVV10": -0.99, "rev-vdW-DF2": -0.92, "optB88-vdW": -1.02, "HSE06-D3(BJ)": -1.01, "ωB97M-V": -1.0, "spread": "0.10 eV (10%)"}, "desorption_barrier_of_the_by_product_eV": {"r²SCAN+rVV10": 0.51, "rev-vdW-DF2": 0.47, "optB88-vdW": 0.66, "HSE06-D3(BJ)": 0.54, "ωB97M-V": 0.54, "spread": "0.19 eV (37%)"}, "vibrations": "calculated", "log10_prefactor_per_second_at_250_C": 12.1, "notes_on_the_results": {"doubts": ["An approximate top stands in for its transition state, so its rate is rough.", "Its top is a saddle that a separate search of ours found, and wasn't converged again here."]}}, "log10_rate_of_the_fastest_reaction_per_site_per_second": {"r²SCAN+rVV10": [4.4, 3.3, 2.6], "rev-vdW-DF2": [3.8, 2.8], "optB88-vdW": [5.2, 5.1, 4.4], "HSE06-D3(BJ)": [4.1, 3.3, 2.6], "ωB97M-V": [4.8, 3.7]}}}, "inhibitor_layers": {"Ru(0001)": {"form": "a layer of SiC₅H₁₄N from SiMe₃(NMe₂), held by C–Ru and N–Ru bonds (SiMe₃(NMe₂) → SiC₅H₁₄N* + ½ H₂)", "molecules_in_the_cell": 3, "molecules_per_nm2": 1.9, "height_Å": 5.4, "bonds_to_the_face": {"C–Ru": {"for_each_molecule": 3.0, "mean_Å": 2.33}, "N–Ru": {"for_each_molecule": 1.0, "mean_Å": 2.34}}, "share_of_the_face_hidden_from_above": 0.8, "widest_opening_with_one_missing_Å": 7.6, "energy_of_adding_the_first_eV": {"r²SCAN+rVV10": -1.65, "rev-vdW-DF2": -1.35, "optB88-vdW": -1.29, "spread": "0.36 eV (22%)"}, "loss_by_heat": {"equation": "C₅H₁₄NSi* → CH₂* + C₄H₁₂NSi*", "doubts": ["Only the scission of one of each molecule's Si–C bonds was searched. Its other bonds may part far sooner.", "Some of these results are doubtful; see the notes after them."], "reaction_energy_eV": {"r²SCAN+rVV10": -0.73, "rev-vdW-DF2": -0.68, "optB88-vdW": -0.59, "spread": "0.14 eV (19%)"}, "vibrations": "calculated and estimated", "log10_rate_of_crossing_its_top_per_molecule_per_second": {"r²SCAN+rVV10": [10.1, 10.6, 11.0], "rev-vdW-DF2": [10.3, 10.8, 11.1], "optB88-vdW": [9.4, 10.1, 10.5], "spread": [0.9, 0.7, 0.6]}, "notes_on_the_results": {"doubts": ["By r²SCAN+rVV10 at 250 °C its product mostly falls back, so its rate of crossing is an upper limit on its decomposing by this path.", "Another proposed path, which might be lower, came to nothing in DFT.", "In C₅H₁₄NSi* → CH₂* + C₄H₁₂NSi* nothing was followed to the gas. Its products were reached by no joined path, and may still lie far above their lowest places. So the molecule may decompose nearly as fast as it crosses that top.", "Its reaction energy is that of a lower form of the product, to which no way was calculated."]}}, "loss_by_H₂": {"equation": "C₅H₁₄NSi* + H₂ → SiMe₃(NMe₂) + H*", "doubts": ["Some of these results are doubtful; see the notes after them."], "reaction_energy_with_the_by_product_in_the_gas_eV": {"r²SCAN+rVV10": 0.61, "rev-vdW-DF2": 0.45, "optB88-vdW": 0.54, "spread": "0.16 eV (26%)"}, "vibrations": "calculated", "log10_rate_per_molecule_per_second": {"r²SCAN+rVV10": [-1.6, 2.5, 4.5], "rev-vdW-DF2": [1.6, 3.6], "optB88-vdW": [2.0, 3.4, 3.5]}, "notes_on_the_results": {"doubts": ["Its path passes through a minimum at -1.14 eV in r²SCAN+rVV10, and its rate includes the wait there, with another state's vibrations standing in for that minimum's.", "This is of H₂'s binding. The face has rearranged under the bound molecule, in that 2 of its Ru–C and 1 of its Ru–H bonds parted. The binding includes that, and no barrier to it was searched for.", "This is of H₂'s binding. The bound molecule has a bond far longer than in the gas (H–H, by 31%), so it's only loosely called whole.", "The layer is crowded, in that its weakest molecule gains 0.4 eV less than a lone one in r²SCAN+rVV10. Any one molecule's loss can relieve that, so a fast loss may only thin the layer."]}}}, "SiO₂": {"form": "a layer of SiC₃H₉ from SiMe₃(NMe₂), held by Si–O bonds, in place of some of the face's H (SiMe₃(NMe₂) + H* → SiC₃H₉* + C₂H₇N)", "molecules_in_the_cell": 4, "molecules_per_nm2": 2.8, "height_Å": 3.1, "bonds_to_the_face": {"Si–O": {"for_each_molecule": 1.0, "mean_Å": 1.67}}, "share_of_the_face_hidden_from_above": 0.79, "widest_opening_from_above_Å": 3.2, "widest_opening_with_one_missing_Å": 5.1, "face's_protons_left_in_the_cell": {"O–H": 2}, "energy_of_adding_the_first_eV": {"r²SCAN+rVV10": -1.06, "rev-vdW-DF2": -0.97, "optB88-vdW": -1.11, "HSE06-D3(BJ)": -1.12, "ωB97M-V": -1.06, "spread": "0.15 eV (14%)"}, "loss_by_heat": {"equation": "C₃H₉OSi* + H* → C₃H₁₀OSi", "doubts": ["Some of these results are doubtful; see the notes after them."], "reaction_energy_with_the_by_product_in_the_gas_eV": {"r²SCAN+rVV10": 2.16, "rev-vdW-DF2": 1.95, "optB88-vdW": 2.21, "HSE06-D3(BJ)": 2.31, "ωB97M-V": 2.17, "spread": "0.36 eV (17%)"}, "vibrations": "calculated and estimated", "log10_rate_per_molecule_per_second": {"r²SCAN+rVV10": [-5.6, -1.4, 1.1], "rev-vdW-DF2": [-3.7, -0.4, 1.9], "optB88-vdW": [-6.0, -1.5], "HSE06-D3(BJ)": [-7.2, -2.5, 0.2], "ωB97M-V": [-5.7, -1.7, 0.8]}, "notes_on_the_results": {"doubts": ["Its top has no imaginary vibration among the atoms that were moved, so it's very flat, or needs more of the face to move.", "A path with a saddle 0.28 eV lower was passed over, for its poorer product or its other stages.", "The step C₃H₉OSi* + H* → C₃H₁₀OSi uses up a cell's 2 remaining acidic H, so by itself it can take at most 2 of its 4 molecules, and only thins the layer.", "The layer is crowded, in that its weakest molecule gains 0.4 eV less than a lone one in r²SCAN+rVV10. Any one molecule's loss can relieve that, so a fast loss may only thin the layer."]}}, "loss_by_H₂": {"equation": "C₃H₉Si* + H₂ → C₃H₁₀Si + H*", "doubts": ["Some of these results are doubtful; see the notes after them."], "reaction_energy_with_the_by_product_in_the_gas_eV": {"rev-vdW-DF2": 1.13, "optB88-vdW": 1.4, "HSE06-D3(BJ)": 1.21, "ωB97M-V": 1.29}, "vibrations": "calculated", "log10_rate_per_molecule_per_second": {"rev-vdW-DF2": [-24.9, -19.4, -15.7], "optB88-vdW": [-25.6, -20.0, -16.1], "HSE06-D3(BJ)": [-25.7, -16.2], "ωB97M-V": [-27.4, -21.4, -17.4]}, "notes_on_the_results": {"doubts": ["The layer is crowded, in that its weakest molecule gains 0.4 eV less than a lone one in r²SCAN+rVV10. Any one molecule's loss can relieve that, so a fast loss may only thin the layer."]}}}}}